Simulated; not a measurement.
{"formula": "HfRh3", "space_group": "Pm-3m", "property": "sound speeds, the Debye temperature, and rough estimates of the thermal conductivity", "method": {"name": "Christoffel's equation for sound, starting from the crystal as relaxed in LDA", "program": "dft", "run_in": "LDA", "by_quantity": ["Debye temperature, longitudinal speed of sound, transverse speed of sound: LDA, from the elastic constants"], "in_general": "The elastic constants, from strained cells in the ground state's own method, give the speeds and the Debye temperature. Cahill's model gives the conductivity of a glass, and Slack's formula a rough one for the crystal, with no scattering calculated and the anharmonicity guessed from Poisson's ratio. In our test on 51 measured crystals, with r²SCAN's elastic constants, Slack's was typically off by a factor of 2.6, either way. The ground state's own program gives the stresses. Our own scripts fit the elastic constants to them, and apply the published formulas."}, "values": {"longitudinal_sound_speed_of_a_polycrystal_in_km/s": 5.64, "shear_sound_speed_of_a_polycrystal_in_km/s": 3.11, "Debye_mean_of_the_sound_speeds_in_km/s": 3.43, "highest_sound_speed_in_any_direction_in_km/s": 5.98, "lowest_sound_speed_in_any_direction_in_km/s": 2.53, "acoustic_impedance_of_a_polycrystal_in_MRayl": 79.0, "Debye_temperature_from_the_elastic_constants_in_K": 420, "least_lattice_thermal_conductivity_at_300_K_by_Cahill's_model_in_W/(m_K)": 0.98, "lattice_thermal_conductivity_at_300_K_by_Slack's_formula_in_W/(m_K)": null}, "structure": {"cell": {"a": 3.864}, "sites": [["Hf", "1a", 0, 0, 0], ["Rh", "3c", 0, 0.5, 0.5]], "relaxed_in": "LDA", "starting_structure": "a measured one from the Crystallography Open Database"}, "notes_on_the_results": {"notes": ["Sound, from the elastic constants by the DFT code's LDA: in a polycrystal 5.64 km/s lengthwise and 3.11 in shear, from a bulk modulus of 265 GPa, a shear modulus of 135 GPa and a density of 14.02 g/cm³. Its acoustic impedance is 79.0 MRayl.", "The three waves' speeds in km/s are 5.24, 3.56 and 3.56 along a. Over all directions they range from 2.53 to 5.98.", "Debye temperature: 420 K, from a mean speed of 3.43 km/s, which is over the single crystal's directions and weights the slowest waves most.", "Cahill's model gives 0.98 W/(m K) at 300 K for the conductivity that its lattice would have as a glass, which is roughly the least that it could have.", "In LDA it is a metal, whose electrons carry and scatter heat, so Slack's estimate is left out."]}, "run_times": {"this_calculation": ["LDA relaxation in a fixed cell for the elastic constants, 2 runs (4 atoms, 19×19×19 k-mesh, 1 step): 6 to 13 s each on 16 vCPUs."]}}